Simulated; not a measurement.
{"formula": "K4Ac3US8", "space_group": "R-3m", "property": "relaxed structure and formation energy", "method": {"name": "r²SCAN+rVV10", "program": "dft", "known_error": "On compounds of Pa to Cm in our tests, with or without rVV10, it missed over 50 measured formation enthalpies by 0.07 to 0.08 eV per atom and 147 volumes by 2.2% on average."}, "notes": ["A learned potential took the relaxation's first steps, and DFT finished it. No distortion of lower symmetry was looked for, except any that an order of spins or orbitals brings, so the crystal may be unstable against one.", "The values with spin–orbit coupling rest on a further run, with no atom moved and the spins started along c. All the others leave it out. With Pa to Cm we haven't tested the coupling's effect on the formation energy against measurement, and it can differ much between functionals and between programs.", "The hull is built from a list of measured and predicted phases of these elements, in the same method. Most of those were relaxed by a learned potential and then loosely by DFT, which in a few left the potential's cell as it was.", "In our tests the cohesive energies of Th to Cm missed by up to 1 eV per atom.", "A label such as K1 counts that element's sites, in the structure's order.", "The formation energy is relative to bcc K, fcc Ac, α-U and orthorhombic S₈.", "Our list of phases has no other structure of this formula, so none was compared.", "A partly filled 5f shell has several states in r²SCAN, and a calculation can end in one that is up to 0.1 eV per atom above the lowest, with another gap and another ranking of the magnetic orders.", "The moments on uranium are the spins alone, without the orbital moment, which opposes the spin and is usually as large or larger. The real moments on uranium, and their order, may be quite different, or they may vanish.", "Actinium and uranium have no stable isotopes, so this crystal is radioactive.", "Whether the band gap is direct is left open, since the calculated cell, of 32 atoms, is nearly 8 copies of a smaller one, whose bands it folds together. r²SCAN puts the filled 5f levels of uranium too high and the empty ones too low, so the real gap may be much wider than r²SCAN's.", "With spin–orbit coupling a gap in r²SCAN+rVV10 is usually too narrow, so it needn't be nearer the real one than the gap without.", "r²SCAN+rVV10 can choose the wrong magnetic order, or give one to a crystal that really has none."], "caution": "Some of these results are doubtful; see the notes after them.", "values": {"formation_energy_eV_per_atom": -2.077, "energy_above_hull_meV_per_atom": 12, "cohesive_energy_eV_per_atom": 4.94, "band_gap_eV": 0.5, "density_g_per_cm3": 4.64, "volume_Å3_per_atom": 29.8, "magnetic_order": "antiferromagnetic", "kind_of_order_is_decided_in_this_method": false, "net_moment_μB_per_formula_unit": 0.0, "formation_energy_with_spin_orbit_eV_per_atom": -2.068, "band_gap_with_spin_orbit_eV": 0.38, "dimensions_of_bonding": 3, "is_polar": false, "nearest_neighbours_Å": {"U–S": 2.88, "Ac–S": 2.98, "K–S": 3.23}, "neighbours": {"K1": "6 S at 3.33 Å [KS₆ octahedron, angles 85 to 95°]", "K2": "6 S at 3.23 Å [KS₆ octahedron, angles 81 to 99°]", "Ac": "6 S (2 at 2.98 and 4 at 3.00 Å) [AcS₆ octahedron, angles 82 to 98°]", "U": "6 S at 2.88 Å [US₆ octahedron, angles 87 to 93°]", "S1": "3 Ac at 2.98 Å and 3 K at 3.23 Å", "S2": "1 U at 2.88 Å, 2 Ac at 3.00 Å and 3 K (2 at 3.23 and 1 at 3.33 Å)"}, "lowest_mixture_of_other_formulas": [{"formula": "KAcS2", "space_group": "R-3m", "share_of_atoms": 0.75, "formation_energy_eV_per_atom": -2.193, "structure_is_by_analogy": true}, {"formula": "KUS2", "space_group": "R-3m", "share_of_atoms": 0.25, "formation_energy_eV_per_atom": -1.777, "structure_is_from": "Alexandria"}], "energy_above_that_mixture_meV_per_atom": 12}, "structure": {"cell": {"a": 8.691, "c": 21.868}, "sites": [["K", "3a", 0, 0, 0], ["K", "9e", 0.5, 0, 0], ["Ac", "9d", 0.5, 0, 0.5], ["U", "3b", 0, 0, 0.5], ["S", "6c", 0, 0, 0.2404], ["S", "18h", 0.1605, 0.8395, 0.5714]], "relaxed_in": "r²SCAN+rVV10", "before_relaxation": {"source": "a calculated one from the Alexandria database", "space_group": "R-3m", "cell": {"a": 8.709, "c": 22.245}, "sites": [["K", "3a", 0, 0, 0], ["K", "9e", 0.5, 0, 0], ["Ac", "9d", 0.5, 0, 0.5], ["U", "3b", 0, 0, 0.5], ["S", "6c", 0, 0, 0.2393], ["S", "18h", 0.1587, 0.8413, 0.5696]]}}, "notes_on_the_results": {"notes": ["Through its 6 S, Ac shares edges with 4 Ac and 2 U. Through its 6 S, U shares edges with 6 Ac. That count leaves out K.", "The magnetic order is undecided, since the lowest states are too close to rank with confidence. The spins lie 8.7 Å or more apart and hardly couple, so they would be paramagnetic at all but the lowest temperatures.", "The gap depends on the order: in r²SCAN+rVV10 and on the same k-points, another state, with a net moment of 3.0 μB per formula unit, has a gap that is 0.09 eV narrower.", "Spin–orbit coupling changes the gap by at most a third, and on average narrows the direct gaps by under a third of the least one, so the bands are taken not to be inverted by it. Its band edges weren't searched for again with spin–orbit coupling, so its gap with that may be too wide."]}, "run_times": {"relaxation_and_ground_state": ["The learned potential PET-OMat, first guess at the structure, which DFT may not use (16 atoms): 6 s on 4 vCPUs (AMD EPYC).", "r²SCAN+rVV10 single point, 4 runs (16 atoms): from 40 s (3×3×3 k-mesh, light settings) to 2.6 min (25 k-points, spin-polarised) on 4 vCPUs (Intel Xeon), summing to 6.6 min.", "r²SCAN+rVV10 single point, 6 runs (spin-polarised): from 49 s (32 atoms, 16 k-points, light settings) to 5.1 min (32 atoms, 54 k-points) on 16 vCPUs (Intel Xeon), summing to 11 min.", "r²SCAN+rVV10 relaxation (16 atoms, 50 k-points, spin-polarised, 6 steps): 3.5 min on 16 vCPUs (Intel Xeon).", "r²SCAN+rVV10 single point with band energies, 3 runs (32 atoms, spin-polarised): from 3.0 min (18 k-points, bands at 12 k-points) to 5.4 min (54 k-points, bands at 5 k-points) on 16 vCPUs (Intel Xeon), summing to 13 min.", "r²SCAN+rVV10+SOC single point with band energies (32 atoms, 18 k-points, bands at 12 k-points): 25 min on 16 vCPUs (Intel Xeon).", "Together these used 15 vCPU-hours."]}}